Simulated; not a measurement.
{"formula": "Mg2ZnS3", "space_group": "Cc", "property": "band gap", "method": {"name": "HSE06, without phonons or spin–orbit coupling, but for the values that name the coupling", "program": "dft"}, "values": {"band_gap_eV": 4.1, "gap_type": "direct", "valence_top_at": "Γ", "conduction_bottom_at": "Γ", "least_direct_gap_eV": 4.1, "band_gap_with_spin_orbit_eV": 4.08}, "structure": {"cell": {"a": 6.821, "b": 11.833, "c": 6.812, "beta": 109.32}, "sites": [["Mg", "4a", 0, 0.0836, 0], ["Mg", "4a", 0.0009, 0.2529, 0.5003], ["Zn", "4a", 0.0016, 0.4187, 0.0015], ["S", "4a", 0.366, 0.4156, 0.1201], ["S", "4a", 0.3794, 0.2439, 0.621], ["S", "4a", 0.3815, 0.0776, 0.1346]], "relaxed_in": "r²SCAN", "starting_structure": "a calculated one from the Alexandria database"}, "ground_state": {"method": "r²SCAN", "program": "dft", "energy_above_hull_meV_per_atom": 31, "band_gap_eV": 3.6, "magnetic_order": "none"}, "notes_on_the_results": {"notes": ["The gap with spin–orbit coupling is HSE06's, less the 0.02 eV that the coupling takes from the gap in r²SCAN on this structure."], "on_the_method": {"known_error": "In our tests on crystals other than halides to which it gave 4 to 6 eV, HSE06 missed 14 measured band gaps by 0.4 eV on average, nearly always too narrow, and 28 edges of absorption by as much, either way."}}, "run_times": {"this_property": ["HSE06 single point with band energies (12 atoms, 3×3×3 k-mesh, bands at 2 k-points): 54 s on 16 vCPUs (AMD EPYC).", "r²SCAN+SOC single point with band energies (12 atoms, 36 k-points, with a search for the band edges): 3.7 min on 16 vCPUs (AMD EPYC).", "Together these used 73 vCPU-minutes.", "Of these, the runs added for a study of the band edges with spin–orbit coupling used 59 vCPU-minutes."]}}